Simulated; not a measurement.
{"formula": "LaZnSbO", "space_group": "P4/nmm", "property": "point defect", "of": {"defect": "Zr on La's site"}, "method": {"name": "DD-RSH-CAM supercell at one k-point, with the atoms held where r²SCAN left them after a search in PBEsol, and corrected for its size", "program": "Our DFT code for the hybrid's energies, with VASP 6.6.1 for the search and the defect's orbitals, our DFT code for the band gap and the permittivities, and pydefect 0.10.1 for the correction", "known_error": "Seventeen donors' levels were 0.19 eV from measured ones on average, but the six deeper than 0.1 eV were 0.4 off and the worst 1.7. Those checks against measurement, and any on this hybrid's levels in the notes, took its energies from VASP, and weren't repeated with our DFT code's, which are used here."}, "notes": ["Charges from +1 to −1 were calculated, in a supercell of 48 atoms whose images lie 9.5 Å apart. There, at one mean-value k-point, away from Γ, VASP relaxed nine defect structures with PBEsol, and then, with r²SCAN, the best at each charge that the defect held. A relaxation stops, often at its first step in the second functional, once it is predicted to gain under 4 meV more in the first or 8 meV in the second, and that gain is counted. One that runs out of steps may have up to 50 meV left. The size correction (after Kumagai and Oba) uses a static permittivity of 24 to 26 by axis, from our DFT code's perturbation theory with r²SCAN. That functional gives this crystal a direct gap of only 0.20 eV, so the permittivity is a rough one, from a coarse k-mesh that avoids the points of high symmetry.", "Only the nearest neighbours are listed, so longer bonds may be left out.", "In our tests on nine oxides of Zn, Cd or main-group metals, DD-RSH-CAM's gap was always wider than the measured one, by 0.7 eV on average. So this gap may be too wide, and levels may lie nearer one edge or both than is given.", "The remaining notes are on the crystal's structure and ground state.", "With spin–orbit coupling a gap in r²SCAN is usually too narrow, so it needn't be nearer the real one than the gap without."], "caution": "Some of these results are doubtful; see the notes after them.", "values": {"host_band_gap_eV": 0.79, "stable_charges": [1, 0], "transition_levels": [{"charges": "+1/0", "above_valence_band_eV": 0.68, "below_conduction_band_eV": 0.11}]}, "structure": {"origin_choice": 2, "cell": {"a": 4.228, "c": 9.602}, "sites": [["La", "2c", 0.25, 0.25, 0.3796], ["Zn", "2a", 0.75, 0.25, 0], ["Sb", "2c", 0.25, 0.25, 0.8226], ["O", "2b", 0.75, 0.25, 0.5]], "relaxed_in": "r²SCAN", "starting_structure": "a calculated one from the Materials Project"}, "ground_state": {"method": "r²SCAN", "program": "our DFT code", "energy_above_hull_meV_per_atom": 0, "magnetic_order": "none"}, "notes_on_the_results": {"notes": ["Those differ slightly, which adds to the error of any difference between the runs, and can by itself fail a check.", "VASP then ran DD-RSH-CAM on three of the defect's structures and on the perfect cell, with the atoms held. Those are the states that were stable in r²SCAN or might become so, with any other spin that lay lowest in PBEsol but that neither of the two could hold, and the hybrid hasn't tested any other charge. The valence-band top is the perfect cell's highest level, moved by r²SCAN's step from its k-point to the true top, and the gap of 0.8 eV is DD-RSH-CAM's by our DFT code. Spin–orbit coupling is left out, and may narrow that gap by up to a few tenths of an eV. DD-RSH-CAM's share of exact exchange falls from 100% at short range to 10% at long range, which is the inverse of the crystal's electronic permittivity, and is half way between at 0.4 Å. Our DFT code then ran each of VASP's DD-RSH-CAM supercells again, with its own PAW files, starting from VASP's spins, and sought no other spin. The hybrid's energies and forces, the potentials for its size corrections and the perfect cell's levels are all our DFT code's. VASP's runs give only the shapes and heights of the defect's orbitals, which decide whether a state counts, and the atoms' shares of the spin.", "As the Fermi level rises through the gap, the defect's charge goes from +1 to 0. (+1/0) lies 0.68 eV above the valence-band top and 0.11 eV below the conduction-band bottom. No negative state was found to be stable in the gap (though the crossing (0/−1) lies only 0.33 eV inside the conduction band).", "Counting from the valence-band top, the study from r²SCAN's energies, in HSE06's gap of 0.6 eV, has (+1/0) at 0.54 eV. That puts (+1/0) 0.04 eV below HSE06's conduction-band bottom. That study's figures are by VASP.", "At a charge of +1, it has 4 O at 2.07 to 2.10 Å, where La had 4 O at 2.41 Å, and lies 0.4 Å off the site. At a charge of 0, with one unpaired electron and 74% of the atoms' spin on one Zr, it has 4 O at 2.11 Å, where La had 4 O at 2.41 Å, and lies 0.5 Å off the site.", "At a charge of +1, DD-RSH-CAM leaves a force of 0.9 eV/Å, net of any in the perfect cell, on an atom, so that state might gain up to some tenths of an eV by relaxing.", "Where Zr has a partly filled d or f shell, its levels are less sure, since its structures and spins come from semilocal functionals, and a hybrid too can misplace such a shell. Not every starting structure settled in the search for a distortion that traps an electron at a charge of +1, so a lower state at a charge of 0 may have been missed.", "The remaining notes are on the crystal's structure and ground state.", "In r²SCAN, a gap as narrow as this crystal's is often half the real one, or less."]}, "run_times": {"this_property": ["Our DFT code, r²SCAN DFPT permittivity and Born charges with their ground state (8 atoms, 256 k-points, further k-points of its own for the field's response): 2.2 min on 4 vCPUs (Intel Xeon 6975P-C).", "Our DFT code, RPA@r²SCAN dielectric matrix at one q-point with its ground state (8 atoms, 4 k-points, 716 empty bands, 150 eV screening cutoff): 15 s on 16 vCPUs (Intel Xeon).", "Our DFT code, DD-RSH-CAM single point (8 atoms, 147 k-points): 77 s on 16 vCPUs (Intel Xeon).", "Our DFT code, DD-RSH-CAM's screened stand-in single point with band energies, 5 runs (8 atoms, 147 k-points): from 96 s (bands at 6 k-points) to 3.9 min (bands at 9 k-points) on 16 vCPUs (Intel Xeon), summing to 14 min.", "Our DFT code, r²SCAN single point (8 atoms, 64 k-points): 8 s on 4 vCPUs (Intel Xeon).", "Our DFT code, HSE06 single point (8 atoms, 147 k-points): 2.0 min on 16 vCPUs (Intel Xeon).", "Our DFT code, HSE06 single point with band energies, 5 runs (8 atoms, 147 k-points): from 2.5 min (bands at 5 k-points) to 4.9 min (bands at 9 k-points) on 16 vCPUs (Intel Xeon), summing to 19 min.", "Our DFT code, r²SCAN single point with band energies (8 atoms, 147 k-points, bands at 4 k-points): 11 s on 4 vCPUs (Intel Xeon).", "Our DFT code, r²SCAN DFPT permittivity and Born charges with their ground state (8 atoms, 75 k-points): 5.6 min on 4 vCPUs (Intel Xeon).", "Our DFT code, r²SCAN DFPT Γ-point phonons with their ground state (8 atoms, 75 k-points): 6.2 min on 16 vCPUs (Intel Xeon).", "pydefect, finite-size charge corrections, 15 runs: 2 to 5 s each on 4 vCPUs, summing to 36 s.", "Our DFT code, DD-RSH-CAM single point of a supercell, 4 runs (48 atoms, 1 k-point): from 3.0 min to 40 min (spin-polarised) on 4 vCPUs (Intel Xeon), summing to 59 min.", "Its runs, timed or not, include those on the perfect crystal, and the semilocal search for the defect's structures."]}}